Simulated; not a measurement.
{"formula": "BaSrSbI", "space_group": "R3m", "property": "effective masses", "method": {"name": "r²SCAN+rVV10 without spin–orbit coupling or phonons, as the bare bands' conductivity masses, averaged over each edge's carriers at 300 K", "program": "The DFT code and BoltzTraP2 26.3.1", "known_error": "We have no test on bands as narrow as its holes', whose masses depend strongly on the functional, and whose real carriers often hop as small polarons, while in our tests the electrons' masses of 12 semiconductors were 8% off HSE06's."}, "notes": ["A carrier's mass is the harmonic mean over directions.", "The distance to the next band is the least at one k-point, among the states within 0.1 eV of the edge.", "Spin–orbit coupling on its heavy atoms can change the masses markedly.", "Spin–orbit coupling splits a degenerate valence top, and can make the holes' density-of-states mass lighter.", "Coordinates of k are in the reciprocal axes of the conventional cell.", "The remaining notes are on the crystal's structure and ground state.", "The gap in r²SCAN+rVV10 is typically 20 to 30% too narrow, by our tests.", "With spin–orbit coupling a gap in r²SCAN+rVV10 is usually too narrow, so it needn't be nearer the real one than the gap without."], "values": {"electron_mass_mₑ": 0.6, "electron_masses_by_direction_mₑ": {"in the ab plane": 0.52, "along c": 0.83}, "electron_density_of_states_mass_mₑ": 1.4, "effective_density_of_conduction_states_at_300_K_per_cm3": 4.1e+19, "conduction_bottom_at": "zone-boundary point k = (0, 0.5, 1)", "distance_to_the_next_conduction_band_eV": 1.14, "hole_mass_mₑ": 4.0, "hole_masses_by_direction_mₑ": {"in the ab plane": 2.8, "along c": 27}, "hole_density_of_states_mass_mₑ": 7.3, "effective_density_of_valence_states_at_300_K_per_cm3": 4.9e+20, "valence_top_at": "zone-boundary point k = (0, 0, 1.5)", "distance_to_the_next_valence_band_eV": 0.0}, "structure": {"cell": {"a": 4.845, "c": 25.115}, "sites": [["Ba", "3a", 0, 0, 0], ["Sr", "3a", 0, 0, 0.1921], ["Sb", "3a", 0, 0, 0.5915], ["I", "3a", 0, 0, 0.7692]], "relaxed_in": "r²SCAN+rVV10", "starting_structure": "a calculated one from the Alexandria database"}, "ground_state": {"method": "r²SCAN+rVV10", "program": "dft", "energy_above_hull_meV_per_atom": 47, "magnetic_order": "none"}, "notes_on_the_results": {"notes": ["Two bands meet at the valence top, to within 5 meV."]}, "run_times": {"this_property": ["r²SCAN+rVV10 single point with band energies, 2 runs (4 atoms, 64 k-points): 17 s (bands at 42 k-points) and 29 s (bands at 120 k-points) on 4 vCPUs (Intel Xeon).", "r²SCAN+rVV10 single point with band energies, 4 runs (4 atoms, 64 k-points): from 6 s (bands at 249 k-points) to 26 s (bands at 320 k-points) on 16 vCPUs, summing to 58 s.", "BoltzTraP2, band interpolation and Boltzmann transport (4 atoms, 3 bands, 625 irreducible k-points): 27 s on 4 vCPUs (AMD EPYC).", "Together these used 20 vCPU-minutes."]}}